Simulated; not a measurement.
{"formula": "Ca2PtGa3", "space_group": "Cm", "property": "electric field gradients and quadrupole couplings", "method": {"name": "r²SCAN", "program": "dft", "known_error": "These runs use's own PAW data, which differ from the ground state's."}, "notes": ["The gradients are for atoms at rest. Vzz is the tensor's principal value of largest size. A coupling is the size of eQVzz/h, for the isotope's tabulated quadrupole moment Q (Stone, IAEA, INDC(NDS)-0833, 2021). A site's number counts its element's sites in the structure's order.", "Spin–orbit coupling is left out, which can move the gradients at and beside Pt. In our tests it moved some heavy elements' by next to nothing, and Bi's in Bi₂Se₃ by over half.", "We haven't compared a gradient at Pt with measurement, so the known error doesn't cover it."], "caution": "Some of these results are doubtful; see the notes after them.", "values": {"sites": {"Ca1": {"Vzz_1e21_V_per_m2": 1.3, "asymmetry": 0.37, "isotope": "43Ca", "quadrupole_coupling_size_MHz": 1.29, "highest_NQR_line_MHz": 0.272}, "Ca2": {"Vzz_1e21_V_per_m2": 2.2, "asymmetry": 0.87, "isotope": "43Ca", "quadrupole_coupling_size_MHz": 2.17, "highest_NQR_line_MHz": 0.428}, "Pt": {"Vzz_1e21_V_per_m2": 13.6, "asymmetry": 0.75, "Vzz_axis": "at 87° to its shortest bond (to Ga)"}, "Ga1": {"Vzz_1e21_V_per_m2": 4.12, "asymmetry": 0.56, "isotope": "69Ga", "quadrupole_coupling_size_MHz": 17.0, "highest_NQR_line_MHz": 8.95}, "Ga2": {"Vzz_1e21_V_per_m2": 4.21, "asymmetry": 0.56, "isotope": "69Ga", "quadrupole_coupling_size_MHz": 17.4, "highest_NQR_line_MHz": 9.15}, "Ga3": {"Vzz_1e21_V_per_m2": 5.5, "asymmetry": 0.72, "isotope": "69Ga", "quadrupole_coupling_size_MHz": 22.7, "highest_NQR_line_MHz": 12.3}}}, "structure": {"cell": {"a": 10.502, "b": 4.376, "c": 7.217, "beta": 131.93}, "sites": [["Ca", "2a", 0, 0, 0], ["Ca", "2a", 0.105, 0, 0.6039], ["Pt", "2a", 0.391, 0, 0.5897], ["Ga", "2a", 0.3839, 0, 0.2088], ["Ga", "2a", 0.7039, 0, 0.0068], ["Ga", "2a", 0.7248, 0, 0.4087]], "relaxed_in": "r²SCAN", "starting_structure": "a calculated one from the Alexandria database"}, "ground_state": {"method": "r²SCAN", "program": "dft", "energy_above_hull_meV_per_atom": 2, "magnetic_order": "none"}, "notes_on_the_results": {"notes": ["By Löwdin's projections in the DFT code, Pt's d orbitals hold 9.07 electrons, and dxy + dx²−y² − (dxz + dyz)/2 − dz² is −0.04, with z along the axis of Vzz. These counts move charge from anions to cations, so they compare only between sites with like neighbours, and to about 0.03 electron. A positive imbalance makes Vzz more positive, but uneven p orbitals, which aren't counted, often outweigh it.", "The gradient at Pt is what is left of large parts that cancel.", "At Ca1, Ca2, Ga1, Ga2 and Ga3, a coarser mesh of k-points may change the gradient by up to a quarter, or by 0.04 × 10²¹ V/m² where it is small.", "Where the asymmetry is near 1, Vzz's sign and axis say little."]}, "run_times": {"this_property": ["r²SCAN single point with electric field gradients (6 atoms, 3,456 k-points): 2.4 min on 4 vCPUs (Intel Xeon).", "r²SCAN single point with electric field gradients on a coarser k-mesh as a check (6 atoms, 1,728 k-points): 2.5 min on 4 vCPUs (Intel Xeon).", "r²SCAN single point (6 atoms, 768 k-points): 63 s on 4 vCPUs (AMD EPYC).", "Together these used 24 vCPU-minutes."]}}